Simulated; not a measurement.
{"formula": "NaTlInCl3", "space_group": "P2_1/m", "property": "refractive index and optical absorption", "method": {"name": "r²SCAN+rVV10 by independent particles, moved to HSE06's gap, without excitons, local fields, phonons or spin–orbit coupling", "program": "dft", "known_error": "In our tests on 54 crystals with direct gaps over 1.2 eV, it missed the refractive index measured below the gap by 3% on average, while Abbe numbers were about a quarter too high, and absorption near the edge was often only half the measured."}, "notes": ["If p, d or f levels of Tl form a band edge, spin–orbit coupling mixes them, which can shrink the spread between polarisations.", "The onsets share the error of HSE06's gap. In our tests on 150 semiconductors to which it gave 1 to 4 eV, HSE06 missed the measured gap by 0.3 eV on average, and was up to about 1 eV too narrow in ionic ones.", "In our tests on five halides of Tl or Pb, HSE06's gap with the coupling was 0.4 to 1.0 eV narrower than the measured one.", "The remaining notes are on the crystal's structure and ground state.", "Without spin–orbit coupling, the gap in r²SCAN+rVV10 of a halide of Tl or Pb is typically about 10% too narrow.", "With spin–orbit coupling a gap in r²SCAN+rVV10 is usually too narrow, so it needn't be nearer the real one than the gap without."], "caution": "Some of these results are doubtful; see the notes after them.", "structure": {"cell": {"a": 8.639, "b": 4.063, "c": 9.368, "beta": 97.17}, "sites": [["Na", "2e", 0.104, 0.25, 0.1608], ["Tl", "2e", 0.6238, 0.25, 0.1519], ["In", "2e", 0.6487, 0.25, 0.5083], ["Cl", "2e", 0.1188, 0.25, 0.8706], ["Cl", "2e", 0.1474, 0.25, 0.4523], ["Cl", "2e", 0.6609, 0.25, 0.796]], "relaxed_in": "r²SCAN+rVV10", "starting_structure": "a calculated one from the Alexandria database"}, "values": {"refractive_index_at_long_wavelengths": 2.41, "electronic_permittivity": 5.89, "refractive_index_at_589_nm": 2.22, "refractive_index_at_589_nm_by_polarisation": {"at 3° from c": 1.79, "nearly perpendicular to the bc plane": 2.34, "along b": 2.52}, "birefringence_at_long_wavelengths": 0.691, "birefringence_at_589_nm": 0.724, "abbe_number": null, "onset_of_direct_absorption_at_1_per_μm_eV": 1.28, "onset_above_band_gap_eV": 0.0, "onset_of_direct_absorption_at_10_per_μm_eV": 1.45, "direct_absorption_at_589_nm_per_μm": 10, "efficiency_of_an_ideal_solar_cell_0.5_μm_thick_by_direct_absorption_percent": 32.8}, "ground_state": {"method": "r²SCAN+rVV10", "program": "dft", "energy_above_hull_meV_per_atom": 68, "magnetic_order": "none"}, "notes_on_the_results": {"notes": ["Every transition is moved up by 0.25 eV, which makes the least direct gap 1.28 eV, as in HSE06. That is also its band gap.", "The transition across r²SCAN+rVV10's least direct gap, at Γ, is allowed: its Kane energy 2|p|²/m is 2.64 eV, as a mean over polarisations.", "Some polarisation reaches 1 per μm at 1.28 eV, and at 2.38 eV all of them do, a spread of 1.10 eV. The first polarisation lies at 3° from c and the last at 21° from a, 80° apart.", "Up to 8 eV, the mean ε₂, smoothed by 0.1 eV, has peaks of 5.1 at 1.5 eV, 4.1 at 4.3 eV, 4.2 at 5.6 eV and 4.6 at 7.2 eV.", "Light of 589 nm lies above the direct gap, so the index there is the real part of a complex one, which we haven't tested and which can change fast with the wavelength. The mean index doesn't rise from 656 nm to 486, where it is 2.24 and 2.23, so it has no Abbe number.", "The mean indices, the absorption, its onsets and the efficiency are from n and k averaged over the three principal polarisations, whose permittivities are the eigenvalues of the complex tensor. The electronic permittivity is the mean of those eigenvalues in the static limit, and so needn't be the mean index squared. At 589 nm the three polarisations have indices of 1.81, 2.33 and 2.52, and coefficients 4πk/λ of 30, 0.46 and 0.74 per μm. The principal polarisations aren't all linear here, so their indices differ from those of linear ones, which give the birefringence. The onsets that are given for single polarisations are for linear ones, which needn't be these. Where the polarisations differ much, a real film or powder can be far from their mean, depending on its grains' size and orientation.", "Sunlight (AM1.5G) offers 36.5 mA/cm² above the band gap of 1.28 eV, of which a film 500 nm thick on a mirror, with no reflection at its front, absorbs 36.3. With only the radiative loss of a perfect absorber with that gap, a film's efficiency would be 32.8%.", "Spin–orbit coupling, which is left out, narrows the least direct gap by 0.12 eV, and may move the onsets by as much."]}, "run_times": {"this_property": ["HSE06 single point with band energies (12 atoms, 48 k-points, bands at 1 k-point): 16 s on 16 vCPUs (Intel Xeon).", "r²SCAN+rVV10 single point with independent-particle optics (12 atoms, 60 k-points, 30-point k-mesh for the optics, 115 bands, k·p interpolation between the k-points): 39 s on 4 vCPUs (AMD EPYC).", "r²SCAN+rVV10 single point with independent-particle optics (12 atoms, 60 k-points, 1 k-point for the optics, 19 empty bands): 39 s on 4 vCPUs (Intel Xeon).", "Together these used 9.5 vCPU-minutes."]}}